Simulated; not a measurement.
{"formula": "CsTlHgBr6", "space_group": "P312", "property": "relaxed structure and formation energy", "method": {"name": "r²SCAN+rVV10", "program": "our DFT code"}, "notes": ["A learned potential took the relaxation's first steps, and DFT finished it. No distortion of lower symmetry was looked for, except any that an order of spins or orbitals brings, so the crystal may be unstable against one.", "The values with spin–orbit coupling rest on a further run, with no atom moved. All the others leave it out. In our tests on six compounds, our DFT code and VASP differed by 0.01 eV per atom on average in the coupling's effect on the formation energy.", "The hull is built from a list of measured and predicted phases of these elements, in the same method. Most of those were relaxed by a learned potential and then loosely by DFT, which in a few left the potential's cell as it was.", "Without spin–orbit coupling, which lowers free atoms of Tl, Pb, Bi and Po, the cohesive energy is too high.", "The formation energy is relative to bcc Cs, hcp Tl, solid Hg and solid Br₂.", "Our list of phases has no other structure of this formula, so none was compared.", "The gap of a halide in r²SCAN+rVV10 is typically 25 to 35% too narrow, by our tests."], "values": {"formation_energy_eV_per_atom": -0.874, "energy_above_hull_meV_per_atom": 61, "cohesive_energy_eV_per_atom": 2.29, "band_gap_eV": 1.88, "gap_is_direct": false, "least_direct_gap_eV": 1.89, "density_g_per_cm3": 4.75, "volume_Å3_per_atom": 39.52, "magnetic_order": "none", "formation_energy_with_spin_orbit_eV_per_atom": -0.862, "band_gap_with_spin_orbit_eV": 1.79, "least_direct_gap_with_spin_orbit_eV": 1.81, "dimensions_of_bonding": 3, "is_polar": false, "nearest_neighbours_Å": {"Tl–Br": 2.76, "Hg–Br": 2.81, "Cs–Br": 3.56}, "neighbours": {"Cs": "6 Br at 3.56 Å [CsBr₆ octahedron, angles 79 to 102°]", "Tl": "6 Br at 2.76 Å [TlBr₆ octahedron, angles 86 to 96°]", "Hg": "6 Br at 2.81 Å [HgBr₆ octahedron, angles 84 to 96°]", "Br": "1 Tl at 2.76 Å, 1 Hg at 2.81 Å (Tl–Br–Hg 95°) and 1 Cs at 3.56 Å"}, "lowest_mixture_of_other_formulas": [{"formula": "Cs3Tl2Br9", "space_group": "R-3c", "share_of_atoms": 0.518, "formation_energy_eV_per_atom": -1.289, "structure_is_by_analogy": true}, {"formula": "HgBr2", "space_group": "Cmc2_1", "share_of_atoms": 0.333, "formation_energy_eV_per_atom": -0.542, "structure_is_from": "the Materials Project"}, {"formula": "TlBr3", "space_group": "C2/m", "share_of_atoms": 0.148, "formation_energy_eV_per_atom": -0.577, "structure_is_by_analogy": true}], "energy_above_that_mixture_meV_per_atom": 61}, "structure": {"cell": {"a": 7.123, "c": 8.095}, "sites": [["Cs", "1a", 0, 0, 0], ["Tl", "1d", "1/3", "2/3", 0.5], ["Hg", "1f", "2/3", "1/3", 0.5], ["Br", "6l", 0.005, 0.3677, 0.3003]], "relaxed_in": "r²SCAN+rVV10", "before_relaxation": {"source": "a calculated one from the Alexandria database", "space_group": "P312", "cell": {"a": 7.361, "c": 8.097}, "sites": [["Cs", "1a", 0, 0, 0], ["Tl", "1d", "1/3", "2/3", 0.5], ["Hg", "1f", "2/3", "1/3", 0.5], ["Br", "6l", 0.0054, 0.3801, 0.2964]]}}, "notes_on_the_results": {"notes": ["Through its 6 Br, Tl shares edges with 3 Hg. Through its 6 Br, Hg shares edges with 3 Tl. That count leaves out Cs.", "No moments survive from a start with parallel spins.", "The band gap is indirect, from a point near k = (0, 0, 0.2) to Γ. At their nearest, the two edges' k-points lie 0.16 Å⁻¹ apart. The least direct gap lies at Γ. Here k is in the reciprocal axes of the conventional cell."], "on_the_method": {"known_error": "On compounds with a large volume per atom in our tests, it missed measured formation enthalpies by 0.06 eV per atom and volumes by 1.7% on average. Its competing phases and elements may have used any of our builds. Put on one zero, their energies agreed within 0.13 meV per atom in nine of ten, but about one magnetic run in fifty ended in another state."}}, "run_times": {"relaxation_and_ground_state": ["The learned potential PET-MAD, first guess at the structure, which DFT may not use (9 atoms): 16 s on 4 vCPUs (AMD EPYC).", "Our DFT code, r²SCAN+rVV10 single point, 2 runs (9 atoms): 12 s (3×3×3 k-mesh) and 26 s (48 k-points, spin-polarised) on 4 vCPUs (Intel Xeon).", "Our DFT code, r²SCAN+rVV10 relaxation (9 atoms, 48 k-points, 8 steps): 43 s on 4 vCPUs (Intel Xeon).", "Our DFT code, r²SCAN+rVV10 relaxation (9 atoms, 150 k-points, 2 steps): 11 s on 16 vCPUs (Intel Xeon).", "Our DFT code, r²SCAN+rVV10 single point with band energies, 2 runs (9 atoms, 48 k-points): 17 s (bands at 21 k-points) and 25 s (bands at 39 k-points) on 4 vCPUs (Intel Xeon).", "Our DFT code, r²SCAN+rVV10+SOC single point with band energies (9 atoms, 3×3×3 k-mesh, bands at 9 k-points): 13 s on 16 vCPUs (Intel Xeon).", "Together these used 16 vCPU-minutes."]}}